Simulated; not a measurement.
{"formula": "Ba3Ag4Sn4", "space_group": "Immm", "property": "Mössbauer parameters", "of": {"nucleus": "119Sn"}, "method": {"name": "r²SCAN", "program": "dft", "known_error": "In our tests its isomer shifts missed 27 measured ones by 0.12 mm/s on average, and its splittings were typically a quarter off, and too large for tin(II)."}, "notes": ["The parameters are for atoms at rest. Velocities are for the γ ray of 23.87 keV. The splitting has the sign of eQVzz, for the excited level's tabulated quadrupole moment Q of −132 mb (Stone, IAEA, INDC(NDS)-0833, 2021). A site's number counts its element's sites in the structure's order.", "The isomer shift is against CaSnO₃ or SnO₂, from the density at the nucleus by a straight line that is fitted to the measured shifts of 27 sites. How well it ranks similar crystals hasn't been tested.", "Spin–orbit coupling is left out, which can move the gradients at and beside Sn. In our tests it moved some heavy elements' by next to nothing, and Bi's in Bi₂Se₃ by over half.", "Where the asymmetry is near 1, the signs and Vzz's axis say little."], "structure": {"cell": {"a": 4.872, "b": 4.876, "c": 27.849}, "sites": [["Ba", "2a", 0, 0, 0], ["Ba", "4j", 0.5, 0, 0.348], ["Ag", "4i", 0, 0, 0.2496], ["Ag", "4j", 0.5, 0, 0.0986], ["Sn", "4i", 0, 0, 0.4489], ["Sn", "4j", 0.5, 0, 0.1987]], "relaxed_in": "r²SCAN", "starting_structure": "a calculated one from the Alexandria database"}, "values": {"sites": {"Sn1": {"isomer_shift_mm_per_s": 1.99, "quadrupole_splitting_mm_per_s": -0.56, "Vzz_1e21_V_per_m2": 6.72, "asymmetry": 0.14, "Vzz_axis": "along c (towards a neighbouring Sn)"}, "Sn2": {"isomer_shift_mm_per_s": 1.97, "quadrupole_splitting_mm_per_s": -0.29, "Vzz_1e21_V_per_m2": 3.07, "asymmetry": 0.96, "Vzz_axis": "along c (towards a neighbouring Ag)"}}, "mean_isomer_shift_mm_per_s": 1.98}, "ground_state": {"method": "r²SCAN", "program": "dft", "energy_above_hull_meV_per_atom": 22, "magnetic_order": "none"}, "notes_on_the_results": {"notes": ["At Sn2, a coarser mesh of k-points changes the quadrupole splitting by 0.03 mm/s.", "By Löwdin's projections, Sn1's valence shell holds 1.44 s and 3.07 p electrons, of which the p orbital along the axis of Vzz holds 0.90 electrons, and the two across it 1.09 each on average; Sn2's valence shell holds 1.51 s and 3.20 p electrons, of which the p orbital along the axis of Vzz holds 1.05 electrons, and the two across it 1.08 each on average. These counts move charge from anions to cations, so they compare only between sites with like neighbours, and to about 0.03 electron. In our tests an imbalance of under 0.2 electron followed the gradient poorly. In a few test crystals an s electron was worth about +3.6 mm/s of shift, and a p electron −0.4."]}, "run_times": {"this_property": ["r²SCAN single point with electric field gradients (11 atoms, 640 k-points): 22 s on 16 vCPUs (AMD EPYC).", "r²SCAN single point with electric field gradients (11 atoms, 280 k-points): 42 s on 4 vCPUs (AMD EPYC).", "r²SCAN single point (11 atoms, 280 k-points): 73 s on 4 vCPUs (AMD EPYC).", "Together these used 14 vCPU-minutes."]}}